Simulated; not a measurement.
{"material": "HfO2 with Sc on 12.5% of the cation sites and compensating vacancies on 3.12% of the O sites, as a (111) film at 0% biaxial strain", "wanted": "its permittivity, stiffness and piezoelectric constants", "series": ["HfO2 with 2n Sc on cation sites and n anion vacancies, in a cell of 32 formula units, as a (111) film at 0% strain: the number n changes", "Fluorite oxides with 4 Sc on cation sites and 2 anion vacancies, in a cell of 32 formula units, as a (111) film at 0% strain: the host changes", "HfO2 with 4 X on cation sites and 2 anion vacancies, in a cell of 32 formula units, as a (111) film at 0% strain: the element X changes", "HfO2 with 4 Sc on cation sites and 2 anion vacancies, in a cell of 32 formula units, as a (111) film: the strain changes"], "method": "Plane-wave PAW DFT in our DFT code, at 0 K, in a neutral periodic cell of 32 formula units, Hf28Sc4O62, with a smooth cutoff centred at 570 eV (510 in HSE06). Structures were searched with the learned potential PET-MAD, and relaxed on the forces of r²SCAN+rVV10. The cations are in one fixed quasi-random arrangement. Vacancies and guest anions are on the lowest sites that a search of each stress-free phase found. The search for the tetragonal phase leans against forms in which Hf and Zr lose their eighth bond, so such a form can lie lower. The film is a bulk cell with no surfaces, whose plane is held at this strain from the same composition's stress-free polar phase (positive is tensile). It can stretch and shear out of that plane. The other phases are clamped to that plane, each in the lowest of the orientations that fit it best. One that wasn't found may last in an orientation that fits less well. Values in r²SCAN, PBEsol and LDA are each relaxed again in that functional, on its own lattice. Gaps are between the last filled and the first empty level on four k-points that include Γ, after a search for lower electronic states, and HSE06's are on the r²SCAN+rVV10 structures. Optical permittivities and Born charges are by perturbation theory, on k-points that our DFT code refines. The ions' harmonic response, the stiffness and the Berry phases are by finite differences on the k-point (¼, ¼, ¼).", "definitions": "Permittivities are relative and at fixed strain, stiffnesses are at fixed field, and piezoelectric constants are the proper ones. All are those of one domain, with no part from moving walls, hopping defects or a change of phase. Axes 1, 2 and 3 are x, y and z, which lie along or near each cell's a, b and c. In the polar phase a is the long axis, and c points along the polarisation as counted from the fluorite structure. The tetragonal phase has a cell like the fluorite's, and its fourfold axis is that of its largest shift, which is usually a. d33f is along the normal of the film, with the plane across it clamped. A mean is a third of the trace. Stiffnesses are the slopes of the stress in the strained state, and C13 is that of σ3. The effective polar frequency is that at which one vibration with all the Born charges' strength would give the ions' part of the permittivity. The shifts are means along axis 3, for a field or a strain along it, and linearity is tested only there. Coordinations are Hoppe's effective ones.", "known_errors": ["Mean errors of r²SCAN+rVV10 against measurements at room temperature, with marks that were set beforehand: monoclinic and polar fluorites' static permittivity, 17% on 4 values (mark 25%); bulk yttria-stabilised zirconia's static permittivity, 21% on 4 values (mark 20%) and 44% on 1 change with doping, which misses; doped tetragonal and cubic films' static permittivity, 41% on 6 values (mark 25%), which misses; yttria-stabilised zirconia's optical permittivity, 9% on 1 value (mark 10%).", "For HfO2 and its alloys alone, the sizes were off by these amounts: static permittivity −31 to +145% (8 values).", "For ZrO2 and its alloys alone, the sizes were off by these amounts: static permittivity −11 to +27% (6 values); optical permittivity +9% (1 value).", "Laboratories differ by up to about half on these permittivities. Stiffnesses, piezoelectric constants, strained films and uncompensated vacancies weren't checked against measurements.", "Against denser k-meshes, in one or two doped cells, the semilocal permittivities, stiffnesses and e33 moved by 0.2% at most, and the shears' e by under 2%, but the one k-point splits tetragonal HfO2's two equal principal values by up to 6%.", "In 16 polar cells VASP, along our DFT code's patterns of shifts, differed on average by 2.9% in the ions' part of ε33, 3.7% in e33 and 0.6% in C33.", "In 3 doped hafnias, the standard deviation between two or three quasi-random arrangements was 0 to 2% in the monoclinic phase's mean static permittivity, 1 to 5% in the polar one's, 18 to 39% in the tetragonal one's and 7 to 43% in e33.", "In 5 doped zirconias, the standard deviation between two or three quasi-random arrangements was 0 to 1% in the monoclinic phase's mean static permittivity, 1 to 10% in the polar one's, 2 to 7% in the tetragonal one's and 3 to 32% in e33."], "doubts": ["Some of these results are doubtful; see the notes after them."], "phases": {"polar orthorhombic (Pca2₁)": {"mean_static_permittivity": {"r²SCAN+rVV10": 21.4, "r²SCAN": 22.0, "PBEsol": 22.7, "LDA": 21.7}, "static_permittivity_normal_to_the_film": {"r²SCAN+rVV10": 21.0, "r²SCAN": 21.6, "PBEsol": 22.4, "LDA": 21.2}, "static_permittivity_11_22_33": {"r²SCAN+rVV10": [19.0, 21.5, 23.6], "r²SCAN": [19.6, 22.2, 24.2], "PBEsol": [20.4, 23.2, 24.6], "LDA": [19.3, 22.1, 23.6]}, "mean_optical_permittivity": {"r²SCAN+rVV10": 4.67, "r²SCAN": 4.64, "PBEsol": 5.07, "LDA": 5.09}, "e33_C_per_m2": {"r²SCAN+rVV10": -0.87, "r²SCAN": -0.78, "PBEsol": -0.8, "LDA": -0.89}, "e31_C_per_m2": {"r²SCAN+rVV10": -0.83, "r²SCAN": -1.09, "PBEsol": -0.81, "LDA": -0.47}, "e32_C_per_m2": {"r²SCAN+rVV10": -0.97, "r²SCAN": -0.98, "PBEsol": -0.93, "LDA": -0.9}, "e15_C_per_m2": {"r²SCAN+rVV10": -0.05, "r²SCAN": -0.1, "PBEsol": -0.05, "LDA": 0.03}, "e24_C_per_m2": {"r²SCAN+rVV10": 0.61, "r²SCAN": 0.59, "PBEsol": 0.62, "LDA": 0.68}, "d33f_pm_per_V": {"r²SCAN+rVV10": -1.83, "r²SCAN": -1.96, "PBEsol": -1.75, "LDA": -1.51}, "C11_C22_C33_GPa": {"r²SCAN+rVV10": [380, 399, 398], "r²SCAN": [364, 396, 396], "PBEsol": [362, 379, 380], "LDA": [393, 401, 398]}, "C23_C13_C12_GPa": {"r²SCAN+rVV10": [131, 114, 149], "r²SCAN": [128, 106, 140], "PBEsol": [127, 111, 143], "LDA": [138, 127, 161]}, "C44_C55_C66_GPa": {"r²SCAN+rVV10": [81, 76, 114], "r²SCAN": [80, 73, 110], "PBEsol": [75, 73, 107], "LDA": [78, 77, 115]}, "gap_eV": {"r²SCAN+rVV10": 4.3, "r²SCAN": 4.36, "PBEsol": 3.81, "LDA": 3.79, "HSE06": 5.41}, "lattice_constants_A": {"r²SCAN+rVV10": [5.198, 5.035, 5.066], "r²SCAN": [5.213, 5.046, 5.081], "PBEsol": [5.194, 5.033, 5.063], "LDA": [5.147, 4.991, 5.019]}, "what_explains_them_in_r²SCAN+rVV10": {"angles_deg": [89.8, 89.9, 90.0], "volume_per_cation_site_A3": 33.15, "density_g_per_cm3": 9.658, "by_element": {"Sc": {"coordination": 6.1, "bond_A": 2.127, "bader_charge_e": 2.12, "mean_born_charge_e": 3.93, "shift_against_O_pm_per_MV_per_cm": 0.92, "shift_against_O_pm_per_percent_of_strain": -0.76}, "Hf": {"coordination": 6.6, "bond_A": 2.126, "bader_charge_e": 2.72, "mean_born_charge_e": 5.15, "shift_against_O_pm_per_MV_per_cm": 0.78, "shift_against_O_pm_per_percent_of_strain": -0.71}, "O": {"coordination": 3.4, "bond_A": 2.126, "bader_charge_e": -1.37, "mean_born_charge_e": -2.58}}, "mean_stress_in_the_plane_GPa": 0.7, "anions'_mean_polar_shift_A": 0.243, "vacancies'_and_guest_anions'_sites": [{"what": "anion vacancy", "bonded_sites": ["Hf", "Hf", "Sc"], "nearest_dopant_A": 2.1, "nearest_vacancy_A": 3.0}, {"what": "anion vacancy", "bonded_sites": ["Hf", "Hf", "Sc"], "nearest_dopant_A": 2.1, "nearest_vacancy_A": 3.0}], "effective_polar_frequency_per_cm": 303, "ions'_part_of_the_permittivity_33": {"linear": 19.0, "between fields of ±1 MV/cm": 19.0}, "with_the_ions_clamped": {"e33_C_per_m2": 0.52, "C33_GPa": 444}, "ions'_part_of_e33_C_per_m2": {"linear": -1.39, "between strains of ±0.5%": -1.39}}}, "tetragonal (P4₂/nmc)": {"orientation": "It has its fourfold axis at about 55° to the film's normal.", "mean_static_permittivity": {"r²SCAN+rVV10": 30.8, "r²SCAN": 33.2, "PBEsol": 31.9, "LDA": 29.9}, "static_permittivity_normal_to_the_film": {"r²SCAN+rVV10": 27.6, "r²SCAN": 28.5, "PBEsol": 28.0, "LDA": 27.1}, "static_permittivity's_principal_values": {"r²SCAN+rVV10": [19.7, 32.2, 40.4], "r²SCAN": [19.8, 32.9, 46.8], "PBEsol": [21.0, 32.2, 42.6], "LDA": [20.9, 31.7, 37.0]}, "mean_optical_permittivity": {"r²SCAN+rVV10": 4.68, "r²SCAN": 4.65, "PBEsol": 5.07, "LDA": 5.11}, "gap_eV": {"r²SCAN+rVV10": 4.73, "r²SCAN": 4.75, "PBEsol": 4.24, "LDA": 4.24, "HSE06": 5.94}, "lattice_constants_A": {"r²SCAN+rVV10": [5.145, 5.064, 5.061], "r²SCAN": [5.168, 5.08, 5.074], "PBEsol": [5.141, 5.065, 5.062], "LDA": [5.085, 5.02, 5.018]}, "share_of_Hf_and_Zr_with_eight_bonds_of_those_that_vacancies_allow": {"r²SCAN+rVV10": 0.62, "r²SCAN": 0.57, "PBEsol": 0.62, "LDA": 0.67}, "what_explains_them_in_r²SCAN+rVV10": {"angles_deg": [89.5, 90.6, 90.3], "volume_per_cation_site_A3": 32.97, "density_g_per_cm3": 9.711, "by_element": {"Sc": {"coordination": 5.7, "bond_A": 2.123, "bader_charge_e": 2.11, "mean_born_charge_e": 3.88, "shift_against_O_pm_per_MV_per_cm": 1.28}, "Hf": {"coordination": 6.7, "bond_A": 2.138, "bader_charge_e": 2.73, "mean_born_charge_e": 5.19, "shift_against_O_pm_per_MV_per_cm": 1.32}, "O": {"coordination": 3.4, "bond_A": 2.139, "bader_charge_e": -1.37, "mean_born_charge_e": -2.59}}, "mean_stress_in_the_plane_GPa": 1.3, "anions'_mean_tetragonal_shift_along_a_b_c_A": [0.24, 0.0, 0.02], "vacancies'_and_guest_anions'_sites": [{"what": "anion vacancy", "bonded_sites": ["Hf", "Hf", "Hf", "Sc"], "nearest_dopant_A": 2.0, "nearest_vacancy_A": 5.7}, {"what": "anion vacancy", "bonded_sites": ["Hf", "Hf", "Sc", "Sc"], "nearest_dopant_A": 2.1, "nearest_vacancy_A": 5.7}], "effective_polar_frequency_per_cm": 243, "ions'_part_of_the_permittivity_33": {"linear": 31.7, "between fields of ±1 MV/cm": 32.0}}}, "monoclinic (P2₁/c)": {"not_found": "It relaxed to a structure nearer to the polar phase. It ended 0.35 Å rms from the pure polar phase, with 8 atoms over 0.7 Å from its sites, and 42% of the way to the monoclinic phase."}}, "r²SCAN+rVV10_structure_of_the_polar_phase": {"cell_A": [[10.395, 0.011, 0.023], [-0.014, 10.07, 0.023], [-0.014, 0.011, 10.133]], "fractional_positions": {"Sc": "0.0016 0.9871 0.9876; 0.7699 0.4952 0.7503; 0.4833 0.4879 0.4978; 0.5064 0.2681 0.2533", "Hf": "0.9816 0.9918 0.5000; 0.0154 0.7564 0.7494; 0.0174 0.7635 0.2481; 0.9829 0.4932 0.0011; 0.9856 0.4938 0.5008; 0.0148 0.2581 0.7552; 0.0158 0.2582 0.2534; 0.7641 0.9907 0.7540; 0.7606 0.9812 0.2452; 0.7338 0.7525 0.9916; 0.7351 0.7558 0.5004; 0.7654 0.4893 0.2555; 0.7301 0.2774 0.0033; 0.7401 0.2726 0.5198; 0.4829 0.9782 0.9869; 0.4852 0.9930 0.5023; 0.5177 0.7482 0.7406; 0.5158 0.7550 0.2480; 0.4789 0.4925 0.0029; 0.5124 0.2609 0.7516; 0.2644 0.9905 0.7462; 0.2735 0.9932 0.2500; 0.2333 0.7563 0.9995; 0.2351 0.7576 0.4996; 0.2666 0.4905 0.7484; 0.2657 0.4913 0.2536; 0.2300 0.2590 0.0042; 0.2348 0.2608 0.5019", "O": "0.8674 0.8550 0.8727; 0.8827 0.8583 0.6251; 0.8708 0.8514 0.3745; 0.8809 0.8806 0.1226; 0.9356 0.5918 0.8251; 0.8192 0.5899 0.5657; 0.9351 0.5896 0.3165; 0.8152 0.5902 0.0740; 0.8676 0.3553 0.8806; 0.8867 0.3577 0.6300; 0.8684 0.3556 0.3808; 0.8793 0.3541 0.1297; 0.9213 0.0969 0.8306; 0.8165 0.0946 0.5778; 0.9082 0.0992 0.3220; 0.6152 0.8860 0.8657; 0.6346 0.8939 0.6210; 0.6219 0.9017 0.3699; 0.6328 0.8926 0.1132; 0.6823 0.6572 0.8200; 0.5680 0.6598 0.5650; 0.6834 0.6609 0.3184; 0.5631 0.6619 0.0669; 0.6111 0.3873 0.8830; 0.6344 0.3918 0.6365; 0.6260 0.3723 0.3781; 0.6241 0.4022 0.1265; 0.6677 0.1417 0.8635; 0.5749 0.1568 0.5769; 0.6787 0.1478 0.1575; 0.3684 0.8548 0.8750; 0.3821 0.8553 0.6244; 0.3701 0.8553 0.3735; 0.3854 0.8548 0.1220; 0.4331 0.5863 0.8207; 0.3170 0.5906 0.5712; 0.4346 0.5877 0.3128; 0.3114 0.5885 0.0703; 0.3636 0.3521 0.8767; 0.3807 0.3500 0.6279; 0.3637 0.3574 0.3773; 0.3784 0.3550 0.1255; 0.4301 0.0879 0.8167; 0.3176 0.0897 0.5685; 0.4437 0.0920 0.3243; 0.3392 0.0988 0.0725; 0.1214 0.8899 0.8690; 0.1320 0.8954 0.6209; 0.1170 0.9005 0.3718; 0.1425 0.8947 0.1240; 0.1845 0.6584 0.8194; 0.0671 0.6617 0.5698; 0.1822 0.6630 0.3198; 0.0613 0.6667 0.0678; 0.1166 0.3929 0.8774; 0.1322 0.3943 0.6264; 0.1171 0.3943 0.3765; 0.1290 0.3964 0.1272; 0.1783 0.1535 0.8279; 0.0663 0.1585 0.5735; 0.1815 0.1582 0.3200; 0.0610 0.1584 0.0761"}}, "notes_on_the_results": {"doubts": ["In every method the tetragonal cell has distorted with the cell's own period, and only 57 to 67% of the Hf and Zr that could have eight bonds keep them. That can halve its permittivity."]}, "run_times": ["one phase's search with PET-MAD, and its r²SCAN+rVV10 relaxations in our DFT code, 3 runs (94 atoms): 1,304 to 2,056 s each on 4 vCPUs (AMD EPYC).", "one phase's search with PET-MAD, and its r²SCAN+rVV10 relaxations in our DFT code, 3 runs (94 atoms): 1,780 to 2,663 s each on 8 vCPUs (AMD EPYC).", "one phase's r²SCAN+rVV10 relaxations in our DFT code as a clamped film, with starts and steps from PET-MAD, 3 runs (94 atoms): 330 to 819 s each on 8 vCPUs (Intel Xeon).", "r²SCAN+rVV10 relaxations and responses to fields and strains, for 2 phases, in our DFT code (94 atoms): 9,106 s on 16 vCPUs (Intel Xeon).", "the phases relaxed again in r²SCAN, in our DFT code, with steps from PET-MAD (94 atoms): 220 s on 8 vCPUs (Intel Xeon).", "r²SCAN relaxations and responses to fields and strains, for 2 phases, in our DFT code (94 atoms): 4,894 s on 16 vCPUs (Intel Xeon).", "the phases relaxed again in PBEsol, in our DFT code, with steps from PET-MAD (94 atoms): 423 s on 8 vCPUs (Intel Xeon).", "PBEsol relaxations and responses to fields and strains, for 2 phases, in our DFT code (94 atoms): 1,093 s on 16 vCPUs (AMD EPYC).", "the phases relaxed again in LDA, in our DFT code, with steps from PET-MAD (94 atoms): 145 s on 8 vCPUs (AMD EPYC).", "LDA relaxations and responses to fields and strains, for 2 phases, in our DFT code (94 atoms): 1,415 s on 16 vCPUs (AMD EPYC).", "HSE06 single points in our DFT code, with a search for lower electronic states (94 atoms): 22 s on one H100."]}